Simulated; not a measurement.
{"formula": "Tl2CaMnCl6", "space_group": "R-3", "property": "magnetic ground state among collinear orders", "method": {"name": "r²SCAN+U+rVV10 (U = 1.7 eV on Mn)", "program": "dft", "known_error": "On oxides and halides with a U in our tests, it told rightly whether a magnet has a net moment or is an antiferromagnet in 158 of 184, missed measured ordered moments by 0.3 μB on average, and gave an order to 10 of 11 that really have none. Its competing phases and elements may have used any of our builds. Put on one zero, their energies agreed within 0.13 meV per atom in nine of ten, but about one magnetic run in fifty ended in another state."}, "notes": ["The moments are spins alone, and a site's is that within a sphere whose radius is about 0.4 of its atom's shortest bond.", "The values with spin–orbit coupling rest on a further run, with no atom moved and the spins started along c. All the others leave it out.", "In our tests on five chlorides and bromides, the gap in r²SCAN with a U was up to 1.5 eV too narrow.", "With spin–orbit coupling a gap in r²SCAN+U+rVV10 is usually too narrow, so it needn't be nearer the real one than the gap without."], "caution": "Some of these results are doubtful; see the notes after them.", "structure": {"cell": {"a": 7.323, "c": 17.309}, "sites": [["Tl", "6c", 0, 0, 0.2566], ["Ca", "3a", 0, 0, 0], ["Mn", "3b", 0, 0, 0.5], ["Cl", "18f", 0.0146, 0.442, 0.2491]], "relaxed_in": "r²SCAN+U+rVV10 (U = 1.7 eV on Mn)", "starting_structure": "a calculated one from the Alexandria database"}, "values": {"magnetic_order": "antiferromagnetic", "kind_of_order_is_decided_in_this_method": true, "net_moment_μB_per_formula_unit": 0.0, "site_moments_μB": {"Mn": [4.48, -4.48]}, "with_spin_orbit": {"sizes_of_spin_moments_μB": {"Mn": 4.48}}, "without_it_on_the_same_k_points": {"sizes_of_spin_moments_μB": {"Mn": 4.48}}, "list_of_orders": [{"order": "the ground state's order (spins opposed in all of the Mn–Mn pairs at 7.15 Å)", "energy_meV_per_magnetic_atom": -0.7}, {"order": "spins opposed in 1/3 of the Mn–Mn pairs at 7.15 Å", "energy_meV_per_magnetic_atom": -0.5}, {"order": "spins opposed in 2/3 of the Mn–Mn pairs at 7.15 Å", "energy_meV_per_magnetic_atom": -0.4}, {"order": "parallel spins", "energy_meV_per_magnetic_atom": 0}]}, "ground_state": {"method": "r²SCAN+U+rVV10", "program": "dft", "energy_above_hull_meV_per_atom": 19}, "notes_on_the_results": {"notes": ["By their coarse meshes of k-points, the list's energies can be several meV off.", "Spins are opposed in all of the Mn–Mn pairs at 7.15 Å and in none at 7.32 Å. The spins form alternating (001) layers, 5.8 Å apart. With its spins parallel, the net moment is 5.00 μB per formula unit, which counts the spin outside the spheres too. The spins lie 7.2 Å or more apart and hardly couple, so they would be paramagnetic at all but the lowest temperatures.", "This is the lowest state found from four collinear starts. The list's distances and energies, per Mn, are from rougher runs with fewer k-points, on the structure relaxed from parallel spins. With the full k-points, and relaxed only where that promised a gain, this state lies 0.7 meV per Mn below parallel spins. Relaxing this order promised next to no gain, so its structure is the one to which the parallel start relaxed."]}}